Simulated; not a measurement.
{"material": "amorphous Ge₂₈As₁₅Se₅₇", "family": "infrared chalcogenide glasses", "design": {"base": "Se", "second": "As", "second_percent": 15, "third": "Ge", "third_percent": 28, "fourth": null, "fourth_percent": 0}, "nominal_atomic_percent": {"As": 15.0, "Ge": 28.0, "Se": 57.0}, "method": "One cell of this glass, which learned potentials quenched from the melt and DFT then relaxed. One cell's values scatter about the glass's. The melts were cooled under a load, which was chosen to bring six trial glasses near their measured densities. So fast a quench leaves more disorder than a real glass has, and the composition may really crystallise or unmix. VASP then calculated the cells in r²SCAN+rVV10 at one k-point, without spin. A cell counts as relaxed if no force is over 0.15 eV/Å. A learned potential proposes how the ions follow a strain or a field, and directions in which it slides are pinned. That can leave one cell's modulus a fifth too high. The moduli are Voigt's averages, an upper bound. Neighbours are counted within 0.4 Å of the sum of their covalent radii but not across four-membered rings, and their means are over the atoms. The mean bond length averages each kind of bond's median. The formation energy is from the elements' crystals and molecules, whose runs had their own cutoff and k-meshes, with no correction. The electrons' responses are plain r²SCAN's. The spectrum is of independent electrons on a finer mesh, with the empty bands raised by HSE06's shift. Tauc's line is fitted where α is 100,000 to 400,000 per cm. The index is at 1550 nm, from that spectrum alone. The index leaves out the defects' absorption, below the Tauc gap or under 0.25 eV in r²SCAN. A nearly gapless cell's index can be a fifth from the others'.", "check_against_measurements": {"summary": "Against measurements on chalcogenide films and glasses, this method's mean error, and its root-mean-square error in a change, were: density 3% low and 4% (32 cases, and 1 with no value); Young's modulus 14% low and 20% (32 cases); index 7% high and 11% (18 cases); dielectric constant κ 4% high and 24% (8 cases, and 2 with no value); Tauc gap 22% low and 29% (27 cases). Over amorphous materials of all sorts, they were 1% high and 2% for 50 bond lengths, and 1% high and 13% for 53 coordination numbers. Between like materials the Tauc gap did no better than predicting no change. There were too few cases to judge dielectric constant κ. No formation energy or thermal conductivity was compared.", "properties": {"density": {"bar": "met", "least_change_taken_as_resolved": "10%"}, "Young's modulus": {"bar": "missed, with an error in a change of 20%, against a bar of 13% and 44% for predicting no change", "least_change_taken_as_resolved": "22%"}, "refractive index": {"bar": "missed, with an error in a change of 11%, against a bar of 3.5% and 22% for predicting no change", "least_change_taken_as_resolved": "13%"}, "mean bond length": {"bar": "missed, with an error in a change of 2.7% among films, against a bar of 2% and 22% for predicting no change", "least_change_taken_as_resolved": "4%"}, "mean coordination number": {"bar": "missed, with an error in a change of 13% (15% among films), against a bar of 10% and 69% for predicting no change", "least_change_taken_as_resolved": "17%"}}, "failed": {"Tauc gap, between like materials": "an error in a change of 29%, against a bar of 9% and 24% for predicting no change"}}, "atoms_in_the_cell": {"As": 16, "Ge": 29, "Se": 59}, "density_g_per_cm3": 4.403, "youngs_modulus_gpa": 20.717, "mean_coordination": 2.731, "mean_bond_length_angstrom": 2.405, "formation_energy_ev_per_atom": -0.159, "static_dielectric_constant": 9.765, "refractive_index": 2.736, "tauc_gap_ev": 1.452, "bulk_modulus_gpa": 15.948, "shear_modulus_gpa": 8.071, "electronic_dielectric_constant": 7.182, "hse06_gap_between_levels_at_gamma_ev": 1.27, "failures": [], "structure_from_the_learned_potential": {"cubic_cell_side_angstrom": 14.371, "positions_angstrom": {"As": [[1.373, 9.186, 12.239], [13.152, 2.59, 5.634], [12.743, 11.55, 2.276], [11.861, 14.303, 8.05], [11.48, 5.34, 2.029], [13.446, 1.838, 8.033], [11.93, 10.257, 4.227], [3.026, 10.449, 10.908], [8.111, 10.881, 14.145], [13.702, 10.577, 12.269], [8.161, 10.882, 2.26], [5.927, 9.831, 13.407], [0.432, 3.006, 13.771], [7.638, 2.598, 14.216], [3.389, 9.288, 1.779], [6.509, 2.053, 2.026]], "Ge": [[11.003, 4.334, 7.296], [4.806, 6.335, 4.833], [11.402, 7.065, 5.071], [7.53, 0.687, 10.322], [3.345, 7.903, 7.571], [3.885, 3.272, 6.692], [9.106, 7.651, 7.964], [0.849, 5.322, 0.273], [0.564, 12.728, 12.489], [6.432, 9.275, 2.894], [0.687, 7.653, 10.403], [1.718, 12.151, 1.509], [7.42, 8.981, 10.223], [12.541, 5.686, 12.259], [10.038, 9.179, 2.294], [8.838, 13.052, 5.942], [13.531, 13.053, 9.354], [3.574, 0.532, 3.069], [1.956, 10.786, 8.714], [5.939, 11.252, 7.648], [9.395, 13.831, 12.862], [5.146, 2.679, 10.186], [2.396, 4.136, 3.452], [8.398, 12.661, 9.788], [6.094, 14.305, 6.335], [9.746, 5.801, 0.317], [3.065, 4.893, 11.968], [12.506, 13.352, 5.872], [9.67, 1.799, 1.076]], "Se": [[10.048, 8.775, 6.11], [2.547, 2.684, 12.683], [7.63, 4.796, 0.801], [8.504, 1.258, 3.077], [1.181, 12.933, 8.073], [6.744, 12.507, 4.886], [4.571, 4.909, 2.964], [4.469, 10.375, 3.616], [5.486, 0.772, 11.579], [11.397, 10.48, 0.679], [6.749, 8.114, 8.129], [5.318, 14.306, 1.618], [7.239, 13.152, 13.675], [9.374, 1.448, 11.573], [3.579, 10.416, 6.998], [0.388, 10.245, 1.868], [8.928, 7.992, 0.461], [3.19, 2.43, 8.8], [11.855, 3.216, 9.184], [13.793, 0.537, 4.634], [13.081, 10.782, 9.958], [13.502, 6.876, 14.067], [10.752, 2.704, 5.583], [4.851, 1.603, 5.041], [12.731, 7.12, 10.362], [9.336, 11.625, 7.801], [10.217, 5.232, 12.43], [6.496, 11.211, 10.376], [0.624, 13.817, 0.242], [0.699, 5.576, 2.646], [5.521, 8.208, 0.866], [5.49, 4.998, 6.763], [2.788, 7.422, 5.198], [5.334, 4.74, 11.326], [2.809, 12.693, 11.631], [10.596, 13.156, 4.386], [7.107, 2.554, 8.893], [2.252, 13.024, 3.675], [9.896, 5.753, 3.786], [11.688, 2.995, 1.609], [10.873, 14.234, 0.267], [3.458, 11.16, 0.245], [2.925, 6.239, 13.897], [6.88, 7.487, 4.445], [5.004, 13.553, 8.211], [12.649, 5.917, 6.714], [13.539, 11.234, 5.809], [2.029, 2.141, 2.245], [8.929, 5.291, 7.918], [1.978, 5.701, 9.977], [9.759, 8.692, 10.031], [13.573, 3.602, 11.814], [8.263, 0.841, 6.684], [1.809, 3.817, 5.753], [13.169, 8.202, 3.984], [0.87, 8.642, 8.131], [10.142, 12.174, 11.328], [6.592, 7.88, 12.128], [13.692, 14.361, 11.327]]}}, "structure_relaxed_by_dft": {"cubic_cell_side_angstrom": 14.428, "positions_angstrom": {"As": [[1.306, 9.27, 12.272], [13.296, 2.638, 5.564], [12.71, 11.566, 2.204], [12.0, 0.002, 7.983], [11.471, 5.325, 2.125], [13.707, 1.827, 7.922], [11.911, 10.306, 4.217], [3.006, 10.436, 10.922], [8.198, 10.927, 14.179], [13.719, 10.702, 12.232], [8.254, 10.884, 2.214], [5.946, 9.974, 13.472], [0.436, 3.055, 13.992], [7.671, 2.594, 14.212], [3.339, 9.342, 1.748], [6.387, 1.892, 1.865]], "Ge": [[11.145, 4.3, 7.352], [4.794, 6.408, 4.891], [11.414, 7.081, 5.146], [7.537, 0.761, 10.39], [3.408, 7.812, 7.569], [4.205, 3.204, 6.935], [9.205, 7.619, 8.126], [0.84, 5.328, 0.512], [0.569, 12.823, 12.403], [6.45, 9.362, 2.863], [0.697, 7.68, 10.477], [1.585, 12.105, 1.351], [7.501, 9.13, 10.288], [12.651, 5.696, 12.447], [10.086, 9.136, 2.144], [8.826, 13.265, 5.919], [13.639, 13.121, 9.266], [3.578, 0.304, 2.929], [1.961, 10.742, 8.709], [6.009, 11.345, 7.667], [9.526, 13.897, 12.854], [5.09, 2.728, 10.392], [2.462, 4.004, 3.683], [8.415, 12.848, 9.794], [5.953, 14.361, 6.185], [9.773, 5.742, 0.372], [3.084, 4.932, 12.199], [12.573, 13.446, 5.804], [9.656, 1.765, 1.064]], "Se": [[10.153, 8.773, 6.29], [2.583, 2.732, 12.982], [7.671, 4.754, 0.888], [8.39, 1.139, 2.974], [1.244, 12.907, 8.03], [6.794, 12.53, 4.864], [4.596, 4.864, 3.104], [4.481, 10.469, 3.542], [5.544, 0.762, 11.705], [11.315, 10.627, 0.539], [6.844, 8.055, 8.301], [5.21, 14.244, 1.276], [7.383, 13.197, 13.655], [9.427, 1.497, 11.621], [3.677, 10.415, 7.075], [0.214, 10.214, 1.636], [8.954, 7.933, 0.32], [3.106, 2.76, 9.168], [12.225, 3.25, 9.176], [13.895, 0.557, 4.57], [13.148, 10.867, 9.89], [13.509, 6.858, 14.328], [10.86, 2.669, 5.64], [4.412, 1.29, 4.98], [12.789, 7.134, 10.541], [9.41, 11.905, 7.8], [10.358, 5.072, 12.584], [6.536, 11.35, 10.366], [0.583, 13.853, 0.121], [0.704, 5.452, 2.886], [5.493, 8.334, 0.805], [5.453, 5.428, 6.93], [2.762, 7.528, 5.201], [5.397, 4.694, 11.711], [2.846, 12.682, 11.632], [10.611, 13.305, 4.376], [7.025, 2.614, 8.998], [2.099, 12.935, 3.488], [9.865, 5.8, 3.863], [11.657, 2.956, 1.705], [10.998, 14.364, 0.192], [3.37, 11.129, 0.124], [2.878, 6.296, 14.12], [6.879, 7.557, 4.347], [5.098, 13.619, 8.231], [12.76, 5.888, 6.681], [13.613, 11.313, 5.67], [2.045, 2.086, 2.335], [9.111, 5.242, 8.138], [2.122, 5.794, 10.152], [9.837, 8.776, 10.157], [13.879, 3.756, 11.927], [8.085, 0.983, 6.558], [1.977, 3.836, 5.99], [13.142, 8.242, 3.999], [0.843, 8.605, 8.185], [10.214, 12.262, 11.269], [6.483, 8.039, 12.113], [13.808, 0.046, 11.211]]}}, "run_times": ["melt and quench on a learned NEP in LAMMPS, and an anneal on PET-MAD-S 1.6, 6 runs (96 to 104 atoms): 1,084 to 1,409 s each on 4 vCPUs (AMD EPYC).", "r²SCAN+rVV10 relaxation in VASP, 6 runs (96 to 104 atoms): 362 to 4,520 s each on 16 vCPUs (AMD EPYC).", "r²SCAN response to a field in VASP, 4 runs (96 to 104 atoms): 1,426 to 3,274 s each on 16 vCPUs (AMD EPYC, Intel Xeon).", "r²SCAN+rVV10 force constants in VASP, 4 runs (96 to 104 atoms): 487 to 794 s each on 16 vCPUs (AMD EPYC, Intel Xeon).", "r²SCAN+rVV10 elastic constants in VASP, 6 runs (96 to 104 atoms): 646 to 1,366 s each on 16 vCPUs (AMD EPYC).", "HSE06 levels in VASP, 4 runs (96 to 104 atoms): 152 to 299 s each on 16 vCPUs (AMD EPYC, Intel Xeon).", "r²SCAN optical spectrum in VASP, 4 runs (96 to 104 atoms): 411 to 977 s each on 16 vCPUs (AMD EPYC, Intel Xeon)."]}